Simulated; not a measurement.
{"formula": "La3BeTiS7", "space_group": "P6_3", "property": "relaxed structure and formation energy", "method": {"name": "r²SCAN", "program": "dft", "known_error": "On compounds other than oxides and halides in our tests, it missed measured formation enthalpies by 0.06 eV per atom and volumes by 1.6% on average. Its competing phases and elements may have used one too. Put on one zero, their energies agreed within 0.13 meV per atom in nine of ten, but about one magnetic run in fifty ended in another state."}, "notes": ["A learned potential took the relaxation's first steps, and DFT finished it. No distortion of lower symmetry was looked for, except any that an order of spins or orbitals brings, so the crystal may be unstable against one.", "The hull is built from a list of measured and predicted phases of these elements, in the same method. Most of those were relaxed by a learned potential and then loosely by DFT, which in a few left the potential's cell as it was.", "In our tests the cohesive energies of 22 transition metals missed by 0.4 eV per atom on average, and a compound carries its elements' errors in proportion.", "A label such as S1 counts that element's sites, in the structure's order.", "Our list of phases has no other structure of this formula, so none was compared.", "Its gap is called direct or indirect in the zone of the magnetic cell, which is twice as large as the crystal's primitive cell and folds its bands.", "r²SCAN can choose the wrong magnetic order, or give one to a crystal that really has none."], "caution": "Some of these results are doubtful; see the notes after them.", "structure": {"cell": {"a": 10.312, "c": 5.852}, "sites": [["La", "6c", 0.1368, 0.3916, 0], ["Be", "2b", "1/3", "2/3", 0.4119], ["Ti", "2a", 0, 0, 0.2741], ["S", "2b", "1/3", "2/3", 0.7673], ["S", "6c", 0.0771, 0.2232, 0.527], ["S", "6c", 0.115, 0.597, 0.2834]], "relaxed_in": "r²SCAN", "before_relaxation": {"source": "a calculated one from the Materials Project", "space_group": "P6_3", "cell": {"a": 10.321, "c": 5.818}, "sites": [["La", "6c", 0.1366, 0.3914, 0], ["Be", "2b", "1/3", "2/3", 0.4097], ["Ti", "2a", 0, 0, 0.2662], ["S", "2b", "1/3", "2/3", 0.7675], ["S", "6c", 0.0765, 0.2236, 0.5171], ["S", "6c", 0.1148, 0.5971, 0.2829]]}}, "values": {"formation_energy_eV_per_atom": -2.085, "energy_above_hull_meV_per_atom": 33, "cohesive_energy_eV_per_atom": 5.5, "band_gap_eV": 0.25, "gap_is_direct": false, "least_direct_gap_eV": 0.33, "density_g_per_cm3": 4.3, "volume_Å3_per_atom": 22.46, "magnetic_order": "antiferromagnetic", "kind_of_order_is_decided_in_this_method": false, "net_moment_μB_per_formula_unit": 0.0, "dimensions_of_bonding": 3, "is_polar": true, "nearest_neighbours_Å": {"Be–S": 2.08, "Ti–S": 2.49, "La–S": 2.79}, "neighbours": {"La": "8 S at 2.79 to 3.44 Å", "Be": "4 S (1 at 2.08 and 3 at 2.13 Å) [BeS₄ tetrahedron]", "Ti": "6 S (3 at 2.49 and 3 at 2.51 Å) and 2 Ti at 2.93 Å [TiS₆ octahedron]", "S1": "1 Be at 2.08 Å and 3 La at 2.87 Å", "S2": "2 Ti at 2.49 and 2.51 Å (72° apart) and 4 La at 3.08 to 3.44 Å", "S3": "1 Be at 2.13 Å and 3 La (1 at 2.79, 1 at 2.90 and 1 at 2.94 Å)"}, "shortest_distances_of_other_pairs_Å": {"La–Be": 3.5, "La–Ti": 3.79}, "lowest_mixture_of_other_formulas": [{"formula": "La2S3", "space_group": "Pnma", "share_of_atoms": 0.625, "formation_energy_eV_per_atom": -2.517, "structure_is_from": "the Materials Project"}, {"formula": "Ti2S3", "space_group": "Cc", "share_of_atoms": 0.208, "formation_energy_eV_per_atom": -1.641, "structure_is_by_analogy": true}, {"formula": "BeS", "space_group": "F-43m", "share_of_atoms": 0.167, "formation_energy_eV_per_atom": -1.222, "structure_is_from": "the Materials Project"}], "energy_above_that_mixture_meV_per_atom": 33}, "notes_on_the_results": {"notes": ["Through its 8 S, La shares faces with 2 La and 2 Ti, edges with 4 La and 1 Be, and corners with 6 La, 2 Be and 2 Ti. Through its 4 S, Be shares edges with 3 La, and corners with 6 La. Through its 6 S, Ti shares faces with 6 La and 2 Ti, and corners with 6 La.", "The formation energy is relative to double hcp La, hcp Be, ω-Ti (lower in r²SCAN than its usual form) and orthorhombic S₈.", "The relaxed crystal is itself among the listed phases, one from the Materials Project, and the Materials Project or the COD lists a sample in its space group.", "The magnetic order is undecided, since the states that were compared may fill their orbitals differently.", "In its magnetic order, a distortion shifts atoms by up to 0.01 Å, which is averaged out in the structure that is given.", "Calculated moments can open a gap as narrow as this crystal's in one that is really a metal, as r²SCAN's do in TaSe₂, though a real gap may also be wider."]}, "run_times": {"relaxation_and_ground_state": ["The learned potential PET-MAD, first guess at the structure, which DFT may not use (24 atoms): 13 s on 4 vCPUs (AMD EPYC).", "r²SCAN single point (24 atoms, 36 k-points, spin-polarised): 1.9 min on 4 vCPUs (AMD EPYC).", "r²SCAN single point, 3 runs (spin-polarised): from 24 s (24 atoms, 45 k-points, light settings) to 3.3 min (24 atoms, 225 k-points) on 16 vCPUs, summing to 5.5 min.", "r²SCAN relaxation, 2 runs (spin-polarised, 5 steps): 67 s (24 atoms, 112 k-points) and 1.8 min (48 atoms, 24 k-points) on 16 vCPUs (AMD EPYC).", "r²SCAN single point, 14 runs: from 15 s (24 atoms, 112 k-points, light settings) to 5.9 min (48 atoms, 64 k-points, spin-polarised, light settings) on 16 vCPUs, summing to 19 min.", "r²SCAN single point with band energies, 3 runs (48 atoms, 48 k-points, spin-polarised): from 3.5 min (bands at 42 k-points) to 6.1 min (bands at 98 k-points) on 16 vCPUs (AMD EPYC), summing to 15 min.", "Together these used 11 vCPU-hours."]}}